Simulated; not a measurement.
{"formula": "KEr(SO4)2", "space_group": "P2_1/c", "property": "refractive index and optical absorption", "method": {"name": "r²SCAN by independent particles, moved to HSE06's gap, without excitons, local fields, phonons or spin–orbit coupling", "program": "our DFT code", "known_error": "We have no test with 4f electrons held in the core, and in our tests on 54 other crystals with direct gaps over 1.2 eV, it missed the refractive index measured below the gap by 3% on average."}, "notes": ["The 4f electrons of Er are held in the core, so every transition from or to them is missing, and the real crystal can absorb light below these onsets.", "The onsets share the error of HSE06's gap. In our tests on 19 crystals other than halides to which it gave over 6 eV, HSE06 missed the measured gap, mostly an edge of absorption, by 0.65 eV on average, and was usually too narrow.", "The remaining notes are on the crystal's structure and ground state.", "Er is calculated as trivalent, with its 4f electrons held in the core, so their moment and levels are left out. Its PAW file is pslibrary's, regenerated with an added f projector that was set by agreement with VASP.", "The gap in r²SCAN is usually too narrow, but the 4f levels that are left out, above all Pr's and Tb's, can really lie inside a wide gap, and make the real one narrower still."], "caution": "The crystal's structure or ground state is in some doubt; see the notes after the results.", "structure": {"cell": {"a": 5.424, "b": 13.317, "c": 10.005, "beta": 119.7}, "sites": [["K", "4e", 0.08, 0.087, 0.3345], ["Er", "4e", 0.4115, 0.65, 0.6941], ["S", "4e", 0.1418, 0.6619, 0.8942], ["S", "4e", 0.3279, 0.1158, 0.0765], ["O", "4e", 0.0255, 0.0973, 0.9669], ["O", "4e", 0.0835, 0.7326, 0.7691], ["O", "4e", 0.1147, 0.1014, 0.6426], ["O", "4e", 0.2425, 0.7099, 0.0442], ["O", "4e", 0.3664, 0.5931, 0.9018], ["O", "4e", 0.3556, 0.2137, 0.1517], ["O", "4e", 0.4381, 0.0353, 0.1933], ["O", "4e", 0.4894, 0.1175, 0.9934]], "relaxed_in": "r²SCAN", "starting_structure": "a calculated one from the Materials Project"}, "values": {"refractive_index_at_long_wavelengths": 1.63, "electronic_permittivity": 2.66, "refractive_index_at_589_nm": 1.64, "refractive_index_at_589_nm_by_polarisation": {"along b": 1.63, "nearly perpendicular to the bc plane": 1.64, "at 10° from c": 1.66}, "birefringence_at_long_wavelengths": 0.021, "birefringence_at_589_nm": 0.022, "abbe_number": 79, "onset_of_direct_absorption_at_1_per_μm_eV": 8.06, "onset_above_band_gap_eV": 0.05, "onset_of_direct_absorption_at_10_per_μm_eV": 8.24, "direct_absorption_at_589_nm_per_μm": 0, "efficiency_of_an_ideal_solar_cell_0.5_μm_thick_by_direct_absorption_percent": 0.0}, "ground_state": {"method": "r²SCAN", "program": "our DFT code", "energy_above_hull_meV_per_atom": 0, "magnetic_order_without_4f_moments": "none"}, "notes_on_the_results": {"notes": ["Every transition is moved up by 1.25 eV, which makes the least direct gap 8.03 eV, as in HSE06. The band gap in HSE06 is 8.01 eV, and without phonons nothing is absorbed between the two.", "The transition across r²SCAN's least direct gap, at Γ, is weak: its Kane energy 2|p|²/m is 0.18 eV, as a mean over polarisations. That is summed over the 4 transitions within about 0.03 eV of the lowest. The first transition at that point whose mean Kane energy is 1 eV or more lies 0.12 eV higher.", "The polarisations' onsets lie close together: their spread, from where one reaches 1 per μm to where all do, is 0.04 eV.", "Up to 15 eV, the mean ε₂, smoothed by 0.1 eV, has a peak of 3.7 at 11.6 eV.", "The remaining notes are on the crystal's structure and ground state.", "Learned potentials relaxed some other structures of this formula and put them higher, and DFT didn't calculate them, so one may still be lower."]}, "run_times": {"this_property": ["Our DFT code, HSE06 single point with band energies (48 atoms, 12 k-points, bands at 8 k-points): 6.5 min on 32 vCPUs (AMD EPYC).", "Our DFT code, r²SCAN single point with independent-particle optics (48 atoms, 36 k-points, 18-point k-mesh for the optics, 336 bands, k·p interpolation between the k-points): 1.7 min on 16 vCPUs (AMD EPYC).", "Our DFT code, r²SCAN single point with independent-particle optics (48 atoms, 36 k-points, 1 k-point for the optics, 123 empty bands): 51 s on 16 vCPUs (AMD EPYC).", "Together these used 4.2 vCPU-hours."]}}